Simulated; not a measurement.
{"material": "amorphous SiO₂/largely crystalline HfO₂ with an oxide layer of 75% Mo and 25% Ge", "family": "dipole layers between amorphous silica and largely crystalline hafnia", "design": {"dopant": "Ge", "codopant": "Mo", "share": 75}, "added_cations_1e14_per_cm2": {"Ge": 1.81, "Mo": 5.44}, "method": "Learned potentials made this structure. NEP89 quenched the two films, and PET-MAD relaxed them, and then, with every mass set to 25 u, melted the middle of the stack at 5000 K, held it at 3200 K for 4.5 ps, cooled it to 1400 K in 9 ps and then to 100 K, and relaxed it. r²SCAN at 500 eV (PAW, Γ point, dipole correction) then relaxed it for up to 12 steps, towards 0.12 eV/Å. Atoms tagged 0 stayed where the potentials put them, and those tagged 2 moved as one body. The undoped stacks' and crystalline oxides' values were calculated beforehand in the DFT code, with the same PAW files. A threshold shift is the vacuum step of a blank, which is the same stack with a layer of HfO₂, less this stack's.", "check_against_measurements": "This method missed its check: for six elements, differences between mean shifts were 0.32 V off, where 0.25 was allowed and predicting no change gives 0.44. That supports a large change's direction, and not its size. The other quantities are unchecked. No measured shift was compared for Ge. No measured shift was compared for Mo.", "limits": "There is no silicon channel, gate metal or fixed charge, and the layer was put at the interface by hand. The potentials have no explicit long-range electrostatics. PET-MAD's energies favour large dipoles more than r²SCAN's do, so it probably exaggerates differences between layers. The slab's free faces can set its gap. The melt's height is fixed by an assumed volume for each oxide, which the added thickness mostly repeats.", "note": "This is one small glass. Its step scatters from glass to glass by 0.6 to 1.2 V, depending on the layer, so only the mean of many is a prediction. A state's shares are as the DFT code divides it among the atoms, and another division would give other shares.", "zero_of_the_shifts": "The blank only adds HfO₂ to HfO₂, which should shift nothing, yet its vacuum step lies 0.26 ± 0.05 V from that of the stack with no layer, for an unknown cause. So the zero of these shifts is unsure by about that much, and those from the blank were mostly more negative than the measured ones. This layer's mean shift is negative from the blank and positive from the stack with no layer, so the calculation doesn't show which way it moves a threshold.", "threshold_shift_of_all_cells_V": {"mean": -0.179, "standard_error": 0.084, "cells": 123, "mean_from_the_stack_with_no_layer": 0.086}, "r2SCAN": {"vacuum_step_hafnia_less_silica_eV": -0.033, "slab_gap_eV": 1.94, "highest_filled_state_shares": {"O": 0.94, "Si": 0.0, "Hf": 0.05, "Mo": 0.01, "Ge": 0.0}, "lowest_empty_state_shares": {"O": 0.4, "Si": 0.01, "Hf": 0.02, "Mo": 0.57, "Ge": 0.0}, "threshold_shift_V": -1.491, "largest_force_left_eV_per_angstrom": 0.055, "dopants": {"Ge": {"effective_coordination_number": 4.01, "oxygen_bond_angstrom": 1.766, "share_of_its_oxygens_on_Si": 0.25, "share_of_its_oxygens_on_Hf": 0.5}, "Mo": {"effective_coordination_number": 3.96, "oxygen_bond_angstrom": 1.786, "share_of_its_oxygens_on_Si": 0.19, "share_of_its_oxygens_on_Hf": 0.54}}, "Si_O_Si_bridges": 43, "oxygens_on_one_Si": 10, "O_O_bonds": 0}, "structure_from_the_learned_potentials": {"cell_angstrom": [10.5, 10.5, 30.0], "elements": "O Si Si O O O Si O O O O Si O Si Si O Si Si O O O Si Si O O O O O O O O O Si O O O Si Si O O O Si O O O O Si O Si O Si O O O O Si O O Si Si O O Si Si O O Si O Si O O O Hf O O Hf O O Hf O O O Hf Hf Hf O O Hf O O Hf O O Hf O O O Hf O O O O O O Hf Hf O O O O O O O O O O O Hf Hf O O O O O O Hf Hf O O Hf O O Hf Hf Hf O O O O Hf O Hf Hf Hf Mo O O O O O O O Mo Ge O O Mo O O O O O O O O Mo Mo Mo O O Ge O O O", "tags": "110111100111101011111011101101111001010000000011000001100111110010010000122122112221122122111222111111122111211212221221112122122211222221111221111111111111111111111111111111", "positions_angstrom": [[1.633, 2.652, 9.43], [1.808, 8.133, 9.229], [0.545, 3.571, 8.658], [1.508, 1.847, 14.873], [10.193, 4.321, 9.838], [0.418, 2.761, 11.766], [4.098, 3.836, 12.775], [4.433, 6.752, 5.071], [5.133, 9.379, 5.566], [6.253, 8.469, 9.585], [4.85, 5.505, 9.295], [9.582, 3.216, 10.909], [3.214, 2.552, 16.642], [8.955, 9.348, 6.707], [3.118, 1.923, 15.172], [5.259, 4.156, 5.126], [8.94, 9.583, 11.975], [7.285, 7.489, 10.483], [9.39, 1.689, 15.092], [4.816, 0.147, 10.23], [8.347, 3.839, 11.791], [8.358, 6.497, 7.961], [3.442, 10.278, 10.992], [5.631, 3.942, 12.217], [3.018, 3.539, 11.594], [4.256, 7.725, 7.508], [8.499, 6.868, 9.552], [1.71, 6.266, 15.531], [6.817, 6.023, 7.884], [3.858, 2.777, 13.973], [7.838, 8.448, 11.659], [9.474, 5.929, 16.493], [5.93, 10.085, 9.201], [9.848, 2.943, 7.683], [9.446, 10.3, 7.921], [3.775, 9.666, 12.444], [4.066, 5.213, 5.505], [1.876, 2.508, 11.05], [5.896, 3.523, 7.537], [5.955, 1.586, 5.611], [10.474, 4.151, 5.394], [6.244, 3.152, 5.991], [1.408, 8.662, 7.744], [2.59, 8.597, 5.503], [10.284, 9.016, 5.782], [8.441, 7.936, 7.281], [6.901, 4.523, 11.36], [9.214, 1.938, 9.951], [6.064, 0.06, 6.225], [7.864, 3.404, 5.804], [1.165, 8.214, 6.211], [2.559, 4.74, 5.057], [1.379, 4.453, 7.56], [7.333, 0.329, 9.436], [2.461, 1.026, 11.266], [1.242, 4.994, 6.008], [0.971, 6.608, 6.04], [2.55, 6.694, 9.12], [0.266, 2.06, 15.921], [8.935, 0.439, 9.376], [2.678, 9.215, 10.036], [6.885, 4.019, 9.814], [9.262, 3.897, 6.469], [3.867, 6.323, 8.298], [0.61, 7.694, 10.267], [5.434, 0.229, 7.725], [4.122, 8.143, 5.91], [9.582, 10.022, 10.552], [6.134, 4.733, 8.598], [9.126, 5.378, 7.111], [7.634, 10.082, 6.068], [3.843, 5.244, 7.104], [5.677, 4.404, 20.66], [5.593, 7.685, 23.126], [5.592, 10.408, 22.933], [1.845, 7.464, 20.004], [9.092, 7.685, 23.125], [7.344, 5.199, 24.888], [0.869, 5.657, 17.497], [7.392, 3.741, 21.506], [9.095, 10.408, 22.933], [0.342, 2.758, 24.938], [9.092, 3.906, 24.514], [8.989, 4.627, 20.828], [7.232, 2.358, 18.5], [3.841, 5.199, 24.888], [9.09, 2.434, 23.125], [4.008, 2.485, 18.466], [3.842, 8.007, 24.94], [7.342, 2.757, 24.943], [9.096, 0.27, 20.645], [7.052, 0.262, 18.921], [5.674, 1.899, 17.302], [9.094, 9.155, 24.516], [0.343, 8.007, 24.939], [0.343, 10.45, 24.89], [5.666, 6.365, 19.837], [2.091, 4.576, 20.956], [4.693, 4.377, 18.585], [6.757, 6.162, 11.309], [7.704, 6.377, 21.278], [8.387, 8.865, 20.768], [1.774, 4.35, 18.844], [0.341, 5.2, 24.888], [2.093, 3.905, 24.514], [5.701, 10.243, 17.518], [7.351, 0.986, 21.363], [2.04, 7.246, 12.936], [7.342, 10.448, 24.89], [3.188, 6.383, 21.007], [5.714, 2.406, 19.868], [9.094, 5.159, 22.93], [2.736, 6.65, 18.281], [2.093, 10.408, 22.933], [5.593, 5.159, 22.932], [5.593, 2.434, 23.127], [7.449, 4.404, 19.196], [5.593, 3.906, 24.515], [7.342, 6.57, 23.414], [3.731, 0.951, 21.347], [9.086, 2.057, 19.409], [7.368, 0.133, 16.215], [2.093, 2.433, 23.125], [0.446, 0.907, 21.295], [3.842, 2.758, 24.941], [3.842, 1.319, 23.416], [4.746, 6.409, 18.03], [7.343, 8.007, 24.942], [2.092, 5.159, 22.931], [2.093, 9.155, 24.515], [2.103, 1.749, 19.42], [5.802, 8.875, 20.334], [0.342, 6.569, 23.414], [5.593, 9.155, 24.516], [0.341, 1.319, 23.415], [2.092, 7.685, 23.123], [3.842, 10.449, 24.891], [6.599, 5.831, 16.997], [10.065, 9.976, 19.086], [0.41, 2.736, 18.758], [0.41, 3.518, 16.726], [7.342, 1.319, 23.416], [3.842, 6.57, 23.414], [5.575, 0.35, 20.646], [8.165, 5.182, 17.446], [4.384, 0.379, 18.878], [10.172, 8.834, 12.778], [3.832, 0.428, 15.156], [2.153, 9.348, 20.279], [0.437, 7.52, 18.306], [4.241, 5.899, 15.962], [7.967, 7.26, 18.607], [0.537, 7.365, 12.091], [2.114, 0.496, 20.773], [6.235, 9.959, 14.006], [0.515, 6.341, 21.098], [7.203, 7.702, 20.101], [2.034, 9.544, 17.228], [3.926, 8.2, 14.63], [6.776, 2.157, 14.406], [8.441, 0.286, 12.892], [3.733, 5.326, 13.392], [8.068, 3.485, 16.912], [0.262, 3.592, 20.857], [9.784, 4.922, 18.757], [7.753, 0.828, 14.615], [0.368, 9.349, 17.54], [3.252, 6.524, 14.702], [0.298, 1.154, 17.279], [10.136, 5.988, 12.402], [4.544, 9.8, 14.001], [5.28, 8.316, 17.547], [3.812, 3.693, 21.047], [9.999, 9.184, 16.084]]}, "structure_after_r2SCAN": {"cell_angstrom": [10.5, 10.5, 30.0], "elements": "O Si Si O O O Si O O O O Si O Si Si O Si Si O O O Si Si O O O O O O O O O Si O O O Si Si O O O Si O O O O Si O Si O Si O O O O Si O O Si Si O O Si Si O O Si O Si O O O Hf O O Hf O O Hf O O O Hf Hf Hf O O Hf O O Hf O O Hf O O O Hf O O O O O O Hf Hf O O O O O O O O O O O Hf Hf O O O O O O Hf Hf O O Hf O O Hf Hf Hf O O O O Hf O Hf Hf Hf Mo O O O O O O O Mo Ge O O Mo O O O O O O O O Mo Mo Mo O O Ge O O O", "tags": "110111100111101011111011101101111001010000000011000001100111110010010000122122112221122122111222111111122111211212221221112122122211222221111221111111111111111111111111111111", "positions_angstrom": [[1.625, 2.619, 9.392], [1.81, 8.11, 9.221], [0.545, 3.571, 8.658], [1.749, 1.735, 14.68], [10.218, 4.319, 9.843], [0.483, 2.751, 11.752], [4.2, 3.757, 12.641], [4.433, 6.752, 5.071], [5.133, 9.379, 5.566], [6.29, 8.479, 9.603], [4.853, 5.501, 9.295], [9.64, 3.201, 10.918], [3.433, 2.53, 16.472], [8.955, 9.348, 6.707], [3.343, 1.842, 15.04], [5.259, 4.156, 5.126], [9.063, 9.55, 11.912], [7.331, 7.492, 10.485], [9.62, 1.703, 14.876], [4.825, 0.163, 10.198], [8.414, 3.84, 11.781], [8.358, 6.497, 7.961], [3.464, 10.246, 10.96], [5.721, 3.87, 12.088], [3.106, 3.446, 11.477], [4.256, 7.725, 7.508], [8.528, 6.858, 9.541], [1.926, 6.273, 15.329], [6.817, 6.023, 7.884], [4.052, 2.676, 13.814], [7.938, 8.429, 11.643], [9.734, 5.903, 16.231], [5.955, 10.093, 9.202], [9.848, 2.943, 7.683], [9.446, 10.3, 7.921], [3.842, 9.662, 12.397], [4.066, 5.213, 5.505], [1.911, 2.454, 11.002], [5.896, 3.523, 7.537], [5.955, 1.586, 5.611], [10.474, 4.151, 5.394], [6.244, 3.152, 5.991], [1.408, 8.662, 7.744], [2.59, 8.597, 5.503], [10.284, 9.016, 5.782], [8.441, 7.936, 7.281], [6.988, 4.52, 11.318], [9.256, 1.922, 9.965], [6.064, 0.06, 6.225], [7.864, 3.404, 5.804], [1.165, 8.214, 6.211], [2.559, 4.74, 5.057], [1.379, 4.453, 7.56], [7.359, 0.336, 9.435], [2.428, 0.95, 11.202], [1.242, 4.994, 6.008], [0.971, 6.608, 6.04], [2.537, 6.666, 9.096], [0.505, 2.032, 15.706], [8.964, 0.434, 9.374], [2.723, 9.159, 10.012], [6.982, 4.054, 9.762], [9.262, 3.897, 6.469], [3.867, 6.323, 8.298], [0.613, 7.65, 10.242], [5.434, 0.229, 7.725], [4.122, 8.143, 5.91], [9.664, 9.967, 10.468], [6.134, 4.733, 8.598], [9.126, 5.378, 7.111], [7.634, 10.082, 6.068], [3.843, 5.244, 7.104], [5.97, 4.409, 20.415], [5.897, 7.696, 22.855], [5.895, 10.42, 22.661], [2.113, 7.47, 19.736], [9.396, 7.696, 22.853], [7.648, 5.21, 24.616], [1.126, 5.644, 17.27], [7.686, 3.747, 21.255], [9.399, 10.419, 22.662], [0.646, 2.769, 24.666], [9.396, 3.917, 24.243], [9.285, 4.617, 20.572], [7.508, 2.362, 18.25], [4.145, 5.211, 24.616], [9.394, 2.446, 22.853], [4.281, 2.491, 18.279], [4.145, 8.019, 24.668], [7.646, 2.768, 24.671], [9.383, 0.267, 20.388], [7.341, 0.266, 18.663], [5.93, 1.89, 17.082], [9.398, 9.166, 24.245], [0.647, 8.018, 24.668], [0.647, 10.461, 24.618], [5.954, 6.374, 19.579], [2.384, 4.581, 20.688], [4.975, 4.38, 18.353], [6.807, 6.157, 11.301], [7.995, 6.383, 21.003], [8.66, 8.864, 20.503], [2.055, 4.321, 18.579], [0.645, 5.211, 24.616], [2.397, 3.916, 24.242], [5.938, 10.228, 17.309], [7.652, 0.989, 21.098], [2.21, 7.254, 12.783], [7.646, 10.459, 24.618], [3.473, 6.384, 20.702], [6.008, 2.408, 19.631], [9.398, 5.17, 22.658], [3.0, 6.634, 18.011], [2.397, 10.419, 22.661], [5.897, 5.17, 22.66], [5.897, 2.445, 22.856], [7.722, 4.408, 18.939], [5.897, 3.917, 24.243], [7.646, 6.581, 23.142], [4.027, 0.953, 21.084], [9.361, 2.068, 19.166], [7.589, 0.113, 15.985], [2.397, 2.445, 22.853], [0.738, 0.903, 21.025], [4.146, 2.769, 24.669], [4.146, 1.33, 23.144], [5.022, 6.396, 17.782], [7.647, 8.018, 24.67], [2.395, 5.17, 22.66], [2.397, 9.166, 24.244], [2.383, 1.725, 19.178], [6.084, 8.884, 20.028], [0.645, 6.58, 23.142], [5.897, 9.167, 24.245], [0.645, 1.33, 23.143], [2.396, 7.697, 22.852], [4.146, 10.46, 24.619], [6.865, 5.817, 16.734], [10.356, 9.964, 18.85], [0.699, 2.704, 18.526], [0.672, 3.489, 16.476], [7.645, 1.331, 23.144], [4.146, 6.581, 23.142], [5.879, 0.349, 20.408], [8.428, 5.178, 17.202], [4.651, 0.375, 18.658], [10.272, 8.796, 12.735], [4.108, 0.375, 15.074], [2.443, 9.341, 20.013], [0.695, 7.517, 18.048], [4.472, 5.782, 15.744], [8.232, 7.28, 18.318], [0.641, 7.321, 12.072], [2.409, 0.479, 20.534], [6.437, 9.993, 13.747], [0.799, 6.341, 20.83], [7.487, 7.698, 19.828], [2.253, 9.515, 16.889], [4.209, 8.131, 14.453], [6.976, 2.21, 14.262], [8.616, 0.342, 12.721], [3.824, 5.254, 13.2], [8.339, 3.478, 16.662], [0.558, 3.583, 20.594], [10.053, 4.929, 18.506], [7.966, 0.884, 14.445], [0.601, 9.342, 17.274], [3.481, 6.476, 14.53], [0.532, 1.114, 17.049], [10.308, 5.912, 12.437], [4.764, 9.763, 13.875], [5.496, 8.297, 17.256], [4.094, 3.68, 20.772], [10.185, 9.198, 15.844]]}, "run_times": ["melt and quench of 2 cells with the learned potential PET-MAD, 64 runs (174 atoms): 3,781 to 7,024 s each on 4 vCPUs (AMD EPYC, Intel Xeon).", "r²SCAN relaxation, 128 runs (174 atoms): 132 to 1,080 s each on 16 vCPUs (AMD EPYC, Intel Xeon).", "HSE06 single point, 3 runs (174 atoms): 662 to 1,084 s each on 16 vCPUs (AMD EPYC, Intel Xeon)."]}